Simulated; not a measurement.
{"title": "Diffusion of Sc through ZrN, by Zr vacancies", "series": ["Guests in ZrN, on the Zr site", "Sc in conducting nitrides, on a metal's site"], "method": "Plane-wave PAW DFT in our DFT code, in a neutral periodic cell of the ideal crystal, of fixed size, at 0 K, with no zero-point energy or spin–orbit coupling. The learned potential PET-OMat-S 1.0 proposed starting structures, and gives none of the values. r²SCAN relaxed them with quicker settings: a 2×2×2 k-mesh, a smearing of 0.2 eV, coarser grids, larger cores for a host's late metals, and plane waves that fade out around 390 eV. r²SCAN's energies are single points at those structures, on a 6×6×6 mesh (interpolated from a coarser one) with that cutoff at 510 eV and a search for lower electronic and magnetic states, and are extrapolated from a smearing of 0.1 eV to none. PBEsol, RPBE and optB86b-vdW gave single points on the coarse mesh, with spin only where r²SCAN has moments and with those structures stretched to each one's own lattice, and take r²SCAN's correction for the mesh.", "search": "The potential found 3 forms and tried 27 paths between them. r²SCAN then made 4 relaxations, screened the saddles that could matter by single points, and made 6 climbing-image elastic bands, from bent starts. No saddle's vibrations were calculated. The search allows one vacancy, within 5.9 Å of the guest, and at most one host atom on a wrong site, so it leaves out clusters of vacancies. This is diffusion through the perfect lattice, while in a real film grain boundaries are often much faster.", "definitions": "The migration barrier is the highest saddle of the lowest path found on which the guest can travel without end, over the defect's lowest form. The pair has to travel as a whole, so the vacancy must also get round the guest, or leave it and come back. A binding energy is positive where the two attract. The activation energies are the highest saddle over the lone guest on its site, with and without the cost of making the vacancy, and hold at low temperature while few guests are paired. But where a vacancy costs less than the binding energy, most guests on these sites are paired in equilibrium, so the one with equilibrium vacancies counts from the pair, and equals the migration barrier. Clusters aren't allowed for. A guest that prefers another sort of site has to pay that difference too. A removed host atom goes to a reservoir at either of two limits. Each is where the host meets that pure element (hexagonal close-packed Zr; N₂ gas) or, if that comes first, where the other element's vacancies cost nothing. Each method has its own limits, which are named as in r²SCAN. These are outer bounds, which ignore antisites, the host's other compounds and any that the guest would form. A relaxation volume is by how much the defect would swell a free crystal, and directions are on the conventional cell's three axes.", "known_errors": "Against measurements, the main method's activation energies with equilibrium vacancies, taken at a pure element's chemical potential or midway between the two and not at these records' narrower limits, were 51% off on average (2.25 eV, and at worst 101% too high, for Mo in MoSi₂) for 10 cases in TiC, ZrC, NbC, NiAl, MoSi₂, TiSi₂, CoSi₂ and TiN, and 9 were too high. That misses our mark for the values. The other functionals erred alike. The cell's size and the search's limits explain a part. The rest, which wasn't tested, is probably that real samples are off stoichiometry, and diffuse by clusters of defects or along boundaries. So diffusion in a real film may be many decades faster. The barrier wasn't checked apart from the other terms. In tests, a final mesh 1.6 times as dense moved 9 barriers by 0.01 eV on average (0.4% of their size, and 0.03 eV at most), and 21 vacancies' formation energies by 0.03 eV on average (1.4% of their size, and 0.13 eV at most). Cells of twice the size moved 14 barriers by 0.09 eV on average (3.0% of their size, and 0.39 eV at most), and 12 vacancies' formation energies by 0.07 eV on average (2.3% of their size, and 0.29 eV at most). VASP in our DFT code's place moved 7 barriers by 0.01 eV on average (0.3% of their size, and 0.02 eV at most), and 4 vacancies' formation energies by 0.01 eV on average (0.3% of their size, and 0.02 eV at most). The search can miss a lower path or form. Of 53 routes that a test searched again, twice as hard and with other potentials, 4 ended with a saddle or a resting form over 0.1 eV lower, and 2 with one that much higher, by up to 23% of the barrier. Binding energies are less sure in proportion. The denser mesh moved 7 of them by 0.03 eV on average (9% of their size, and 0.06 eV at most), and the larger cells moved 10 by 0.04 eV (10%, and 0.14 eV at most).", "host": {"name": "ZrN", "structure": "rock salt", "space_group": "Fm-3m (225)", "r²SCAN lattice constants, Å": [4.586, 4.586, 4.586], "r²SCAN bulk modulus, GPa": 262, "supercell": "128 sites, at least 12.97 Å from their images", "formation energy, eV per atom": {"r²SCAN": -1.94, "PBEsol": -1.94, "RPBE": -1.54, "optB86b-vdW": -1.95}, "r²SCAN mean Bader charges, e": {"Zr": 1.98, "N": -1.98}, "r²SCAN chemical potentials, in eV from the pure elements'": {"Zr-rich (where N vacancies cost nothing)": {"Zr": -0.4, "N": -3.48}, "N-rich (where Zr vacancies cost nothing)": {"Zr": -2.62, "N": -1.26}}}, "values": {"migration barrier, eV": {"r²SCAN": 4.43, "PBEsol": 4.56, "RPBE": 4.13, "optB86b-vdW": 4.46}, "vacancy's formation energy, eV": {"against pure Zr": {"r²SCAN": 2.62, "PBEsol": 3.44, "RPBE": 2.42, "optB86b-vdW": 3.21}, "Zr-rich (where N vacancies cost nothing)": {"r²SCAN": 2.22, "PBEsol": 2.97, "RPBE": 1.97, "optB86b-vdW": 2.82}, "N-rich (where Zr vacancies cost nothing)": {"r²SCAN": 0.0, "PBEsol": 0.0, "RPBE": 0.0, "optB86b-vdW": 0.0}}, "activation energy with equilibrium vacancies, eV": {"Zr-rich (where N vacancies cost nothing)": {"r²SCAN": 6.64, "PBEsol": 7.52, "RPBE": 6.1, "optB86b-vdW": 7.27}, "N-rich (where Zr vacancies cost nothing)": {"r²SCAN": 4.43, "PBEsol": 4.56, "RPBE": 4.13, "optB86b-vdW": 4.46}}, "binding energy of the lowest pair, eV": {"r²SCAN": 0.01, "PBEsol": 0.01, "RPBE": 0.01, "optB86b-vdW": 0.01}, "activation energy at a fixed concentration of vacancies, eV": {"r²SCAN": 4.42, "PBEsol": 4.55, "RPBE": 4.13, "optB86b-vdW": 4.45}, "r²SCAN binding energy of a pair 5.62 Å apart, eV": 0.01, "the path's highest hop that moves the guest": {"in which": "the guest moves 3.1 Å", "its top over the lowest pair, eV": {"r²SCAN": 3.8, "PBEsol": 3.86, "RPBE": 3.48, "optB86b-vdW": 3.8}}, "directions": "That barrier is for travel in all three dimensions.", "agreement": "r²SCAN, PBEsol, RPBE and optB86b-vdW put the migration barrier from 4.13 to 4.56 eV, a spread of 10% of r²SCAN's value."}, "rates": {"about": "Each is log₁₀ of a rate in s⁻¹, as ν exp(−E/kT) with that functional's energy. ν is 4.9 THz, the frequency in a sine-shaped well of the limiting hop's r²SCAN height, length and mass. That leaves out the entropy and the number of equivalent hops, which can add two or more decades, and an error of 0.1 eV is 0.75 decades at 400 °C.", "one pair's passages over the highest saddle": {"100 °C": {"r²SCAN": -47.1, "PBEsol": -48.9, "RPBE": -43.1, "optB86b-vdW": -47.5}, "400 °C": {"r²SCAN": -20.5, "PBEsol": -21.4, "RPBE": -18.3, "optB86b-vdW": -20.7}, "800 °C": {"r²SCAN": -8.1, "PBEsol": -8.7, "RPBE": -6.7, "optB86b-vdW": -8.2}}}, "the lowest form, in r²SCAN": {"form": "The guest is on a site of Zr, 0.04 Å from its centre. Empty site: Zr (4.6 Å from the guest).", "guest's nearest atoms' distances, Å": {"N": [2.22, 2.24, 2.27, 2.28, 2.28, 2.28]}, "guest's Bader charge, e": 1.79, "guest's Bader volume, Å³": 8.8, "guest's moment, μB": 0.0, "relaxation volume, Å³": -4.6, "atoms around the guest (x y z from it, Å)": "N 2.22 0.00 0.00; N -2.24 0.00 0.00; N 0.05 0.00 -2.27; N 0.05 2.28 0.00; N 0.05 0.00 2.28; N 0.05 -2.28 0.00; Zr -2.25 0.00 2.29; Zr -2.25 0.00 -2.29; Zr -2.25 2.29 0.00; Zr -2.25 -2.29 0.00; Zr 0.04 2.28 -2.28; Zr 0.04 -2.28 2.28; Zr 0.04 -2.28 -2.28; Zr 0.04 2.28 2.28; Zr 2.37 -2.23 0.00; Zr 2.37 0.00 -2.23; Zr 2.37 2.23 0.00; Zr 2.37 0.00 2.23"}, "the highest saddle, in r²SCAN": {"on a hop in which": "an atom of Zr moves 3.08 Å", "that atom's nearest atoms' distances, Å": {"N": [2.01, 2.02, 2.28, 2.28]}, "guest's nearest atoms' distances, Å": {"N": [2.14, 2.19, 2.19, 2.34, 2.34, 2.56], "Zr": [2.68]}, "guest's Bader charge, e": 1.66, "guest's Bader volume, Å³": 9.0, "guest's moment, μB": 0.0, "relaxation volume, Å³": 2.8, "atoms around the guest (x y z from it, Å)": "N 0.12 -2.14 0.12; N -2.18 0.18 0.11; N 0.11 0.18 -2.18; N 0.22 0.27 2.32; N 2.32 0.26 0.22; N -0.10 2.56 -0.10; Zr 1.27 2.00 1.27; Zr -2.18 -2.12 0.12; Zr 0.12 -2.12 -2.18; Zr -2.18 0.18 -2.18; Zr 0.14 -2.10 2.42; Zr 2.42 -2.10 0.14; Zr -2.11 0.24 2.40; Zr 2.40 0.24 -2.11; Zr 0.15 2.48 -2.21; Zr -2.21 2.48 0.15"}, "path": {"about": "Energies here are r²SCAN's with the quicker settings, over form A, which is the lowest with the final ones. These hops can be repeated without end, and each round advances the guest by 1.62 Å along [1 0 -1] on average.", "forms": {"A": {"energy, eV": 0.0, "form": "The guest is on a site of Zr, 0.04 Å from its centre. Empty site: Zr (4.6 Å from the guest)."}, "B": {"energy, eV": 0.16, "form": "The guest is on a site of Zr, 0.07 Å from its centre. Empty site: Zr (3.2 Å from the guest)."}}, "hops": [{"from": "B", "to": "B", "in which": "an atom of Zr moves 3.08 Å", "top, eV": 4.52}, {"from": "B", "to": "B", "in which": "the guest moves 3.1 Å", "top, eV": 3.87}]}, "run_times": ["r²SCAN relaxation of the perfect supercell, in our DFT code (128 atoms): 57 s on 16 vCPUs (AMD EPYC).", "r²SCAN single points at the full cutoff, on the fine mesh with a search for lower electronic states, and on the coarse mesh, in our DFT code, 2 runs (127 to 128 atoms): 792 to 1,172 s each on 16 vCPUs (AMD EPYC, Intel Xeon).", "single points in PBEsol, RPBE, optB86b-vdW, in our DFT code, 2 runs (127 to 128 atoms): 121 to 134 s each on 8 vCPUs (AMD EPYC).", "relaxations of a reference crystal or molecule in each functional, in our DFT code, 8 runs (2 atoms): 6 to 20 s each on 8 vCPUs (AMD EPYC).", "a search for forms and paths with the learned potential PET-OMat-S 1.0, which only proposes structures (127 atoms): 382 s on 8 vCPUs (AMD EPYC).", "a stretch of the search for the lowest path, which is many r²SCAN relaxations and elastic bands, in our DFT code (127 atoms): 116 s on one H100.", "r²SCAN single points at the full cutoff, on the fine mesh with a search for lower electronic states, and on the coarse mesh, in our DFT code, 6 runs (127 to 128 atoms): 33 to 55 s each on one H100.", "single points in PBEsol, RPBE, optB86b-vdW, in our DFT code, 2 runs (127 to 128 atoms): 10 to 37 s each on one H100.", "a search for single sites' forms with the learned potential PET-OMat-S 1.0, which only proposes structures, 2 runs (127 to 128 atoms): 58 to 369 s each on 4 vCPUs (AMD EPYC).", "r²SCAN relaxations of one site, in our DFT code, 2 runs (127 to 128 atoms): 60 to 79 s each on 8 vCPUs (AMD EPYC, Intel Xeon 6975P-C)."]}